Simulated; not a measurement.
{"formula": "V5Te4", "space_group": "C2/m", "property": "surface energy and work function", "of": {"face": "(2 0 -1)", "termination": "Te, with V at 0.70 Å beneath it as cut"}, "method": {"name": "r²SCAN on a slab", "program": "dft", "known_error": "In our r²SCAN tests on four faces of Fe and Ni, work functions were 0.25 to 1.0 eV too low, and Fe's mean surface energy matched measurement; other magnets' are untested."}, "notes": ["The slab was started in the crystal's magnetic order, and no other was tried at the face.", "The surface stress is rough: in our test on one face of a metal, it went from 0.8 to 1.9 N/m with the mesh and the thickness.", "The moments are sizes, for each element's outermost atoms, however deep those lie. Each is within a sphere whose radius is about 0.4 of its atom's shortest bond, so a change in that bond at the face changes the value by that alone.", "The cut breaks 6.9 V–Te (2.92 Å) bonds per nm², for the two new faces together.", "The slab is bare and stoichiometric. A learned potential (PET-OMat) chose its cut and starting positions, from which r²SCAN relaxed it. A reconstruction may have been missed, and no other thickness was tried.", "The values leave out spin–orbit coupling.", "The remaining notes are on the crystal's structure and ground state.", "r²SCAN can give a metal moments that are too large, or that the real one lacks, and can choose the wrong order.", "r²SCAN's large moments on V made several metals' volumes over 5% too large in our tests."], "caution": "Some of these results are doubtful; see the notes after them.", "structure": {"cell": {"a": 13.619, "b": 4.086, "c": 9.483, "beta": 131.37}, "sites": [["V", "2a", 0, 0, 0], ["V", "4i", 0.3179, 0, 0.7072], ["V", "4i", 0.4165, 0, 0.0709], ["Te", "4i", 0.0662, 0, 0.3487], ["Te", "4i", 0.2642, 0, 0.1874]], "relaxed_in": "r²SCAN", "starting_structure": "a calculated one from the Materials Project", "slab": {"atoms": 36, "thickness_A": 13.6, "surface_cell": {"a": 4.09, "b": 14.27, "gamma": 90.0}}}, "values": {"surface_energy_J_per_m2": 0.24, "work_function_eV": 4.11, "tensile_surface_stress_averaged_over_directions_N_per_m": 0.7, "outer_atoms_move_out_from_slab_middle_A": {"Te": 0.06}, "moment_within_spheres_of_topmost_atoms_μB": {"V": 1.85}, "their_moment_within_spheres_in_the_crystal_μB": {"V": 1.94}}, "ground_state": {"method": "r²SCAN", "program": "dft", "energy_above_hull_meV_per_atom": 8, "magnetic_order": "antiferromagnetic"}, "notes_on_the_results": {"notes": ["The slab has a gap of 0.19 eV, at whose middle the Fermi level is taken.", "The atoms of so soft a crystal can stay where the learned potential left them, with forces under the limit, so the outer atoms' moves are unsure.", "The remaining notes are on the crystal's structure and ground state.", "The crystal's relaxation began in space group I4/m with 9 atoms in the primitive cell, and didn't keep that symmetry.", "The ground state's bands, in r²SCAN, touch or overlap only slightly, and that functional can close a real gap."]}, "run_times": {"this_property": ["The learned potential PET-OMat, first guess at the structure, which DFT may not use (18 atoms): 9 s on 4 vCPUs (Intel Xeon).", "The learned potential PET-OMat, screening and relaxations of candidate slabs, 3 runs (at most 96 atoms): from 34 s (1 face) to 3.3 min (16 faces) on 16 vCPUs (Intel Xeon), summing to 4.8 min.", "r²SCAN relaxation in a fixed cell, 3 runs (36 atoms, spin-polarised, cell with vacuum, 4 steps): from 4.2 min (27 k-points) to 29 min (36 k-points) on 16 vCPUs, summing to 40 min.", "r²SCAN single point, 6 runs (spin-polarised): from 2.6 min (18 atoms, 560 k-points) to 15 min (36 atoms, 84 k-points, cell with vacuum) on 16 vCPUs, summing to 40 min.", "r²SCAN single point with band energies, 3 runs (36 atoms, bands at 21 k-points, spin-polarised, cell with vacuum): from 7.0 min (56 k-points) to 16 min (84 k-points) on 16 vCPUs, summing to 34 min.", "Together these used 32 vCPU-hours.", "These runs were for 3 cuts of its faces together."]}}